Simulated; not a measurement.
{"formula": "Y2Cu2O5", "space_group": "Pnma", "property": "surface energy and band edges", "of": {"face": "(0 0 1)", "termination": "CuO2, with Y2CuO3 at 0.20 Å beneath it as cut"}, "method": {"name": "r²SCAN on a slab", "program": "dft", "known_error": "Magnets with a gap are untested, and on ten faces of other crystals ionisation energies were on average 0.8 eV too low in r²SCAN and 0.4 eV off in HSE06, and up to 1.7 and 1.1 too low."}, "notes": ["Those differ slightly, which adds to the error of any difference between the runs, and can by itself fail a check.", "The slab was started in the crystal's magnetic order, and no other was tried at the face.", "The band edges are the crystal's own, and leave out the face's states in the gap.", "The moments are sizes, for each element's outermost atoms, however deep those lie. Each is within a sphere whose radius is about 0.4 of its atom's shortest bond, so a change in that bond at the face changes the value by that alone.", "The cut breaks 11.5 Y–O (2.26 to 2.37 Å) and 2.9 Cu–O (2.01 Å) bonds per nm², for the two new faces together.", "The slab's atoms weren't shaken in DFT, so any distortion that orders the orbitals at the face may have been missed. In our tests with a U on six faces whose ions have a choice of orbitals, shaking lowered two surface energies, by 12 and 23%.", "The slab is bare and stoichiometric. A learned potential (PET-OMat) chose its cut and starting positions, from which r²SCAN relaxed it, with its middle held. A reconstruction may have been missed.", "The remaining notes are on the crystal's structure and ground state.", "A real form can lie above another if it is made at high pressure or temperature. DFT can also misrank two forms, as r²SCAN puts rutile above anatase, and hcp Co above bcc.", "r²SCAN can choose the wrong magnetic order, or give one to a crystal that really has none."], "caution": "The crystal's structure or ground state is in some doubt; see the notes after the results.", "values": {"surface_energy_J_per_m2": 0.97, "ionisation_energy_eV": 4.74, "electron_affinity_eV": 3.98, "gap_at_face_eV": 0.54, "empty_surface_states_below_conduction_bottom_eV": 0.22, "tensile_surface_stress_averaged_over_directions_N_per_m": 0.3, "outer_atoms_move_out_from_slab_middle_A": {"O": -0.16, "Cu": -0.38}, "moment_within_spheres_of_topmost_atoms_μB": {"Cu": 0.56}, "their_moment_within_spheres_in_the_crystal_μB": {"Cu": 0.54}}, "structure": {"cell": {"a": 6.199, "b": 11.181, "c": 7.133}, "sites": [["Y", "8d", 0.2483, 0.0223, 0.1201], ["Cu", "4c", 0.4096, 0.25, 0.881], ["Cu", "4c", 0.4301, 0.25, 0.3521], ["O", "4c", 0.251, 0.25, 0.1174], ["O", "8d", 0.0683, 0.5874, 0.3568], ["O", "8d", 0.0983, 0.588, 0.8882]], "relaxed_in": "r²SCAN", "starting_structure": "a measured one from the Crystallography Open Database", "slab": {"atoms": 216, "thickness_A": 21.4, "surface_cell": {"a": 6.2, "b": 22.36, "gamma": 90.0}}}, "ground_state": {"method": "r²SCAN", "program": "dft", "energy_above_hull_meV_per_atom": 47, "magnetic_order": "antiferromagnetic"}, "notes_on_the_results": {"notes": ["HSE06 wasn't run on this slab, and so gives no band edges, but it gives the crystal a gap of 2.38 eV.", "The remaining notes are on the crystal's structure and ground state.", "Another structure of this formula, a measured one (COD 1539599) in space group Pna2_1, lies 16 meV per atom below the crystal.", "Without a U, the gap in r²SCAN of a compound with moments on an open d shell can be several times too narrow."]}, "run_times": {"this_property": ["The learned potential PET-OMat, first guess at the structure, which DFT may not use (72 atoms): 21 s on 4 vCPUs (AMD EPYC).", "The learned potential PET-OMat, screening and relaxations of candidate slabs, 5 runs: from 10 s (at most 96 atoms) to 8.4 min (at most 200 atoms, 4 faces) on 16 vCPUs (AMD EPYC), summing to 17 min.", "r²SCAN relaxation in a fixed cell, 5 runs (spin-polarised, cell with vacuum): from 2.8 min (144 atoms, 4 k-points, 5 steps) to 16 min (144 atoms, 8 k-points, 13 steps) on 16 vCPUs, summing to 32 min.", "r²SCAN relaxation in a fixed cell (216 atoms, 4 k-points, spin-polarised, cell with vacuum, 5 steps): 3.3 min on 32 vCPUs (AMD EPYC).", "r²SCAN single point, 12 runs: from 29 s (72 atoms, 6 k-points, cell with vacuum) to 14 min (216 atoms, 10 k-points, spin-polarised, cell with vacuum) on 16 vCPUs (AMD EPYC), summing to 47 min.", "r²SCAN single point (144 atoms, 36 k-points, spin-polarised, cell with vacuum): 27 min on 32 vCPUs (Intel Xeon).", "r²SCAN single point with band energies, 5 runs (spin-polarised): from 25 s (72 atoms, 9 k-points, bands at 1 k-point) to 21 min (216 atoms, 10 k-points, bands at 10 k-points, cell with vacuum) on 16 vCPUs, summing to 49 min.", "r²SCAN relaxation in a fixed cell, with its SCF unconverged (72 atoms, 8 k-points, spin-polarised, cell with vacuum, 2 steps): 41 min on 16 vCPUs (AMD EPYC).", "r²SCAN relaxation in a fixed cell (72 atoms, 8 k-points, spin-polarised, cell with vacuum, 9 steps): 2.0 h on 32 vCPUs (AMD EPYC).", "HSE06 single point with band energies (72 atoms, 9 k-points, bands at 3 k-points, spin-polarised): 2.7 min on 32 vCPUs (AMD EPYC).", "HSE06 single point (72 atoms, 6 k-points, cell with vacuum): 3.4 h on 16 vCPUs (AMD EPYC).", "Together these used 184 vCPU-hours.", "These runs were for 4 cuts of its faces together."]}}